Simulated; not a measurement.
{"title": "On chlorinated monoclinic HfO₂(-111), with 9.2 Cl per nm², one Hf atom takes 2 acnac in exchange for the surface's halide", "sort": "ligand exchange", "process": "A model of a step in thermal atomic layer etching. Materials and reagents are varied systematically, so this pair needn't be a known or workable etch.", "surface": "chlorinated monoclinic HfO₂(-111), with 9.2 Cl per nm². The reacting atom is one of the top Hf atoms, chosen for its bonds to Cl. As prepared it has 4 O and 3 Cl as neighbours, of which no Cl is terminal. But the starting surface here is a rebuilt form that a search found, 0.76 eV below the prepared one in r²SCAN+rVV10, in which the Hf atom has already come out onto the surface, 3.2 Å from its site, and has 5 Cl and 1 O as neighbours. Some O and Cl have also changed sites.", "notation": "Each energy is that of its equation's right side less the left, so it's negative where energy is released. What isn't in square brackets is a gas. acnac is 4-iminopent-2-en-2-olate.", "series": [{"series": "On chlorides, heavier halides and chlorinated surfaces, a metal atom takes 2 acnac in exchange for the surface's halide", "what_changes": "the surface", "here": "chlorinated monoclinic HfO₂(-111), with 9.2 Cl per nm²"}, {"series": "On chlorinated monoclinic HfO₂(-111), with 9.2 Cl per nm², one Hf atom takes 2 of an anionic ligand in exchange for the surface's halide", "what_changes": "the ligand", "here": "acnac"}, {"series": "On chlorinated monoclinic HfO₂(-111), with 9.2 Cl per nm², one Hf atom takes one acnac after another", "what_changes": "their number", "here": 2}], "method": {"slab": "The slab was cut from the bulk crystal, with 3 trilayers, of which the lowest is held. Some of the top layer's O were each exchanged for two Cl, at places that were sought with the learned potential PET-MAD and ranked in r²SCAN+rVV10. Its back has the same ending, which is held too. For this record DFT relaxed all but the 42 held atoms of the slab's 120 (Hf₃₆O₆₀Cl₂₄), in a periodic cell of 11.87 by 12.09 Å at 114° (1.31 nm²) that is 30 Å high.", "dft": "Plane-wave PAW DFT in our DFT code, with a cutoff of 570 eV (around which the plane waves fade out), the Γ point alone, Gaussian smearing of 0.02 eV and a dipole correction. Each gas is one molecule in a box, at the same cutoff. Structures were converged on r²SCAN+rVV10's own forces, to 0.03 eV/Å unless a doubt says otherwise, by our optimiser, in which a learned potential only chooses the next point. Each energy is then a single point with a search for lower electronic states, magnetic ones included. The values in HSE06-D3(BJ), rev-vdW-DF2, RPBE and ωB97M-V are such single points on r²SCAN+rVV10's structures, and not those methods' own minima or saddles. RPBE has no dispersion term, so can put a state that dispersion binds, as it does a large adsorbed molecule, far too high.", "search": "Each changed surface was searched with the potential PET-MAD-S 1.6, learned from r²SCAN without spin, with D3(BJ) added, in 288 to 624 relaxations from random starts, short hot dynamics, ligands placed anew and hops of anions. Only forms in which every ligand is whole and bonded to the reacting atom, and no other metal atom has moved by over 1.6 Å, were counted. Those counts include a deeper search, from new starts and with more moves of anions, for the starting surface, the surface with 1 acnac on its Hf atom and 1 Cl fewer, the surface with 2 acnac on its Hf atom and 2 Cl fewer and the surface without its Hf atom and 4 Cl. The prepared surface stays the start unless DFT puts another form over 0.1 eV lower. The vacancy was also searched without the limit on moves, which gained 0.1 eV at most. More starts were then made from these states' forms and their relatives' (with other ligands, or more or fewer, on this slab or a like one), and most were first relaxed and ranked with a second learned potential. Such a start led DFT to the given form of [the starting surface] and [the surface with 1 acnac on its Hf atom and 1 Cl fewer]. This record's counts and times leave out that ranking, and the starts that weren't kept. Molecules' shapes and spins were searched with the learned potential OrbMol-v2. DFT relaxed the lowest one or few of each, and its own lowest is given. A lower form may exist."}, "known_errors": ["This sort missed our check against the temperatures at which chlorosilanes and TiCl₄ begin to etch fluoride powders, which tests only an order. Over 17 cases, the energy of an atom's whole removal from one flat face in r²SCAN+rVV10 put 28 of 38 like pairs (74%) in the measured order, where the mark was 75% and chance gives 50%. Those cases rest on seven slabs, and no other ligand or sort of surface was tested.", "A search with twice the effort and another seed led DFT to a form of one of the changed surfaces over 0.1 eV lower in 11 of 46 repeated cases (by up to 1.33 eV). Those repeats were made without any deeper search. On halides, slabs with 1.5 to 2.1 times the atoms changed 12 cases' energies by 0.076 eV on average (2.1% of their mean size), and by at most 0.22. VASP, on the same structures and where it found the same total moments, changed 26 cases' energies by 0.035 eV on average (1.3% of their mean size), and by at most 0.18. A finer k-mesh changed 24 cases' energies by 0.007 eV on average (0.2% of their mean size), and by at most 0.08.", "With two or more ligands on the atom, one search alone can miss a far lower form. ", "Molecules and crystals passed our check of the changes between like cases, against measured or tabulated enthalpies, which include the vibrations that these energies lack. r²SCAN+rVV10's mean errors, with their shares of the enthalpies' mean size, were 0.17 eV (5%) for 19 sublimations of halides, 0.10 eV (9%) for 13 gaseous dimers and adducts, 0.31 eV (33%) for 9 gas reactions that each exchange two to four F for Cl (half of it from InF₃ alone) and 0.33 eV (35%) for 4 reactions that form gaseous acetylacetonates. In the first two groups its values mostly lie above the enthalpies. On r²SCAN+rVV10's structures the four shares were 4, 8, 50 and 52% in HSE06-D3(BJ); 11, 10, 39 and 46% in rev-vdW-DF2; 43, 42, 41 and 53% in RPBE; 4, 5, 35 and 24% in ωB97M-V.", "Energies are electronic ones, extrapolated to no smearing, with no zero-point, thermal or entropy terms and no spin–orbit coupling. They hold for this slab and coverage, and the slab's size wasn't varied for this case.", "These are differences between minima. No barrier was calculated, nor any decomposition of the ligands, and each gas is the one written molecule, though some would condense or form larger ones."], "doubts": ["Its Cl are crowded, as close as about 3 Å, so taking one off also releases strain."], "values": [{"quantity": "energy to take up the last ligand from its acid", "definition": "[the surface with 1 acnac on its Hf atom and 1 Cl fewer] + Hacnac → [the surface with 2 acnac on its Hf atom and 2 Cl fewer] + HCl", "eV": {"r²SCAN+rVV10": -0.22, "HSE06-D3(BJ)": -0.28, "rev-vdW-DF2": -0.09, "RPBE": 1.34, "ωB97M-V": -0.39}, "agreement": "The 4 methods with dispersion agree on the sign, and span 0.30 eV, or 136% of r²SCAN+rVV10's value. RPBE, without dispersion, has the opposite sign to r²SCAN+rVV10."}, {"quantity": "energy for the atom to leave with its ligands", "definition": "[the surface with 2 acnac on its Hf atom and 2 Cl fewer] → [the surface without its Hf atom and 4 Cl] + HfCl₂(acnac)₂", "eV": {"r²SCAN+rVV10": 2.32, "HSE06-D3(BJ)": 2.68, "rev-vdW-DF2": 1.82, "RPBE": -1.49, "ωB97M-V": 2.72}, "agreement": "The 4 methods with dispersion agree on the sign, and span 0.90 eV, or 39% of r²SCAN+rVV10's value. RPBE, without dispersion, has the opposite sign to r²SCAN+rVV10."}, {"quantity": "energy for the atom to leave as its plain halide", "definition": "[the starting surface] → [the surface without its Hf atom and 4 Cl] + HfCl₄", "eV": {"r²SCAN+rVV10": 2.27, "HSE06-D3(BJ)": 2.53, "rev-vdW-DF2": 1.85, "RPBE": 0.02, "ωB97M-V": 2.51}, "agreement": "The 4 methods with dispersion agree on the sign, and span 0.68 eV, or 30% of r²SCAN+rVV10's value."}, {"quantity": "energy of the whole removal from this site", "definition": "[the starting surface] + 2 Hacnac → [the surface without its Hf atom and 4 Cl] + HfCl₂(acnac)₂ + 2 HCl", "eV": {"r²SCAN+rVV10": 1.57, "HSE06-D3(BJ)": 1.91, "rev-vdW-DF2": 1.31, "RPBE": 0.05, "ωB97M-V": 1.64}, "agreement": "The 4 methods with dispersion agree on the sign, and span 0.60 eV, or 38% of r²SCAN+rVV10's value. RPBE, without dispersion, has the same sign as r²SCAN+rVV10."}], "notes": ["With 2 acnac, 1 of the surface's own O has changed site. That state's energy includes this, on which the methods can differ much.", "With 2 acnac, the Hf atom has moved 3.0 Å from its place in the rebuilt surface.", "Around the vacancy, 1 of the surface's own O has changed site. That state's energy includes this, on which the methods can differ much."], "states": {"about": "All of these are r²SCAN+rVV10's, unless a key names another method. An atom's number is its place in the cell, and a bonded neighbour is any atom within about 1.3 times the sum of the covalent radii. A slab's gap and edges are those of the whole thin slab at its k-points, surface states and underside included, so they aren't the material's own. Where a molecule has no bound empty level, its LUMO is a state of its box. The dipole is the whole cell's, and is positive where its positive end is on top. Numbers differ from state to state. Positions are those of the reacting atom, its ligands and their bonded neighbours, or of the atoms around a vacancy, with the vacuum along +z.", "each": [{"state": "the starting surface", "formula": "Hf₃₆O₆₀Cl₂₄", "other_starts_relaxed_by_dft_lie_higher_by_eV": [0.72, 0.72, 0.75, 0.76], "bonded_neighbours_Å": {"Hf107": "O104 2.06, Cl109 2.29, Cl110 2.34, Cl120 2.50, Cl114 2.52, Cl116 2.86"}, "bonds_that_tie_it_to_the_surface_Å": {"Hf107": [2.06, 2.5, 2.52, 2.86]}, "bader_charges_e": {"Hf107": 2.5}, "gap_eV": {"r²SCAN+rVV10": 3.55, "HSE06-D3(BJ)": 4.51}, "band_edges_from_the_vacuum_eV": {"r²SCAN+rVV10": {"highest_filled": -7.9, "lowest_empty": -4.36}, "HSE06-D3(BJ)": {"highest_filled": -8.5, "lowest_empty": -4.0}}, "dipole_e_Å": -0.1, "positions_Å": "O104 6.71 9.08 15.71; Hf107 6.29 8.54 17.65; Cl109 7.94 8.76 19.23; Cl110 4.61 7.65 19.00; Cl114 7.03 6.25 16.92; Cl116 3.93 8.69 16.04; Cl120 5.54 10.93 17.63"}, {"state": "the surface with 1 acnac on its Hf atom and 1 Cl fewer", "formula": "Hf₃₆C₅H₈NO₆₁Cl₂₃", "other_starts_relaxed_by_dft_lie_higher_by_eV": [0.05, 0.09, 0.19, 1.92, 1.96, 1.96, 1.96], "bonded_neighbours_Å": {"Hf107": "O120 2.01, O104 2.06, N126 2.17, Cl110 2.34, Cl119 2.67, Cl113 2.78"}, "bonds_that_tie_it_to_the_surface_Å": {"Hf107": [2.06, 2.67, 2.78]}, "ligands'_bonds_to_metal_atoms_Å": ["acnac: O120–Hf107 2.01, N126–Hf107 2.17"], "rise_from_its_starting_place_Å": 0.24, "bader_charges_e": {"Hf107": 2.6, "O120": -1.25, "N126": -1.33, "sum over the ligands": -0.52}, "gap_eV": {"r²SCAN+rVV10": 3.1, "HSE06-D3(BJ)": 3.94}, "dipole_e_Å": 0.86}, {"state": "the surface with 2 acnac on its Hf atom and 2 Cl fewer", "formula": "Hf₃₆C₁₀H₁₆N₂O₆₂Cl₂₂", "other_starts_relaxed_by_dft_lie_higher_by_eV": [0.2, 0.32, 2.41, 2.41, 2.51, 2.53], "bonded_neighbours_Å": {"Hf107": "O119 1.97, O104 2.03, O134 2.15, N125 2.21, Cl109 2.38, Cl116 2.71"}, "bonds_that_tie_it_to_the_surface_Å": {"Hf107": [2.03, 2.71]}, "ligands'_bonds_to_metal_atoms_Å": ["acnac: O119–Hf107 1.97, N125–Hf107 2.21", "acnac: O134–Hf101 2.40, O134–Hf107 2.15, N140–Hf108 2.24"], "rise_from_its_starting_place_Å": 0.16, "bader_charges_e": {"Hf107": 2.64, "O119": -1.24, "N125": -1.35, "O134": -1.3, "N140": -1.34, "sum over the ligands": -1.15}, "gap_eV": {"r²SCAN+rVV10": 3.06, "HSE06-D3(BJ)": 3.89}, "band_edges_from_the_vacuum_eV": {"r²SCAN+rVV10": {"highest_filled": -5.92, "lowest_empty": -2.86}, "HSE06-D3(BJ)": {"highest_filled": -6.4, "lowest_empty": -2.52}}, "dipole_e_Å": 1.1, "positions_Å": "Hf101 5.12 10.73 15.01; O104 3.69 9.30 15.80; Hf107 3.43 9.47 17.81; Hf108 5.64 14.56 15.21; Cl109 2.71 10.64 19.75; Cl116 0.96 9.97 16.80; O119 4.80 8.33 18.65; C120 4.93 7.22 19.33; C121 6.27 7.02 19.96; C122 3.90 6.34 19.46; C123 2.62 6.53 18.87; C124 1.62 5.43 19.07; N125 2.30 7.61 18.18; H126 6.41 7.76 20.75; H127 7.05 7.19 19.21; H128 6.37 6.02 20.38; H129 4.07 5.42 20.00; H130 1.24 5.49 20.09; H131 0.78 5.52 18.38; H132 2.10 4.46 18.94; H133 1.33 7.55 17.86; O134 4.93 10.95 17.39; C135 5.70 11.53 18.35; C136 6.62 10.60 19.09; C137 5.64 12.81 18.78; C138 4.92 14.02 18.46; C139 4.21 14.64 19.63; N140 4.90 14.62 17.32; H141 6.07 10.11 19.91; H142 6.99 9.82 18.44; H143 7.46 11.15 19.51; H144 6.21 12.94 19.70; H145 3.90 15.66 19.41; H146 3.32 14.04 19.85; H147 4.84 14.62 20.52; H148 4.34 15.48 17.39"}, {"state": "Hacnac", "formula": "C₅H₉NO", "bonded_neighbours_Å": {"H1": "N8 1.02"}, "bader_charges_e": {"H1": 0.51, "O2": -1.21, "N8": -1.28}}, {"state": "HCl", "formula": "HCl", "bonded_neighbours_Å": {"H1": "Cl2 1.28"}, "bader_charges_e": {"H1": 0.29, "Cl2": -0.29}}, {"state": "the surface without its Hf atom and 4 Cl", "formula": "Hf₃₅O₆₀Cl₂₀", "other_starts_relaxed_by_dft_lie_higher_by_eV": [0.0, 0.34, 0.34, 0.5], "bonded_neighbours_Å": {"Cl115": "Hf94 2.48, Hf101 2.60", "O104": "Hf88 1.93, Hf101 1.98", "Hf101": "O104 1.98, O98 1.98, O77 2.00, O93 2.15, O87 2.29, Cl115 2.60", "Hf94": "O99 2.06, O85 2.11, O82 2.12, O93 2.16, O73 2.22, Cl115 2.48, Cl111 2.68", "Cl108": "Hf59 2.53, Hf89 2.55", "Cl109": "Hf95 2.54, Hf100 2.62", "Hf89": "O105 2.04, O80 2.05, O85 2.20, O83 2.25, O71 2.34, Cl114 2.38, Cl108 2.55", "Hf88": "O104 1.93, O84 2.08, O92 2.14, O79 2.20, O72 2.24, O87 2.26, Cl113 2.69"}, "gap_eV": {"r²SCAN+rVV10": 3.48, "HSE06-D3(BJ)": 4.45}, "dipole_e_Å": 0.34, "positions_Å": "Hf88 2.24 9.04 14.48; Hf89 7.80 5.41 14.71; Hf94 8.46 9.37 14.71; Hf101 5.12 10.62 14.81; O104 3.85 9.27 15.52; Cl108 5.81 6.82 13.96; Cl109 3.71 5.14 16.27; Cl115 6.57 9.03 16.29"}, {"state": "HfCl₂(acnac)₂", "formula": "HfC₁₀H₁₆N₂O₂Cl₂", "other_starts_relaxed_by_dft_lie_higher_by_eV": [0.07], "bonded_neighbours_Å": {"Hf1": "O19 2.05, O4 2.05, N10 2.23, N25 2.23, Cl3 2.40, Cl2 2.40"}, "bader_charges_e": {"Hf1": 2.63, "Cl2": -0.7, "Cl3": -0.7, "O4": -1.25, "N10": -1.32, "O19": -1.25, "N25": -1.32}, "homo_lumo_gap_eV": {"r²SCAN+rVV10": 3.37, "HSE06-D3(BJ)": 4.14}, "positions_Å": "Hf1 9.52 9.07 10.64; Cl2 7.53 7.95 9.90; Cl3 10.18 7.54 12.37; O4 8.92 10.82 9.75; C5 8.22 11.87 10.02; C6 7.94 12.76 8.86; C7 7.77 12.17 11.29; C8 8.02 11.35 12.42; C9 7.48 11.82 13.73; N10 8.68 10.21 12.35; H11 7.39 12.20 8.10; H12 7.37 13.64 9.14; H13 8.88 13.07 8.40; H14 7.21 13.08 11.44; H15 6.39 11.77 13.72; H16 7.85 11.22 14.56; H17 7.74 12.87 13.91; H18 8.76 9.77 13.26; O19 11.41 9.87 10.57; C20 12.54 9.69 9.97; C21 13.68 10.50 10.50; C22 12.69 8.82 8.92; C23 11.64 8.04 8.39; C24 11.97 7.15 7.22; N25 10.42 8.04 8.88; H26 13.42 11.56 10.47; H27 14.60 10.33 9.94; H28 13.84 10.25 11.55; H29 13.67 8.74 8.45; H30 12.64 6.35 7.55; H31 11.08 6.70 6.79; H32 12.49 7.71 6.45; H33 9.80 7.42 8.37"}, {"state": "HfCl₄", "formula": "HfCl₄", "bonded_neighbours_Å": {"Hf1": "Cl5 2.30, Cl4 2.30, Cl2 2.30, Cl3 2.30"}, "bader_charges_e": {"Hf1": 2.39, "Cl5": -0.6}}]}, "run_times": ["r²SCAN+rVV10 relaxation in our DFT code, with the learned potential PET-MAD choosing the steps, 32 runs (115 to 148 atoms): 49 to 456 s each on 16 vCPUs (AMD EPYC, AMD EPYC 9755, Intel Xeon, Intel Xeon 6975P-C).", "r²SCAN+rVV10 single point in our DFT code, with a search for lower electronic states, 32 runs (115 to 148 atoms): 109 to 946 s each on 16 vCPUs (AMD EPYC, AMD EPYC 9755, Intel Xeon, Intel Xeon 6975P-C).", "search for low forms with the learned potential PET-MAD and D3(BJ), 6 runs (115 to 148 atoms): 2,218 to 4,947 s each on 16 vCPUs (AMD EPYC, Intel Xeon).", "search for low forms with the learned potential PET-MAD and D3(BJ), 3 runs (115 to 120 atoms): 1,703 to 2,134 s each on 32 vCPUs (AMD EPYC, Intel Xeon).", "rev-vdW-DF2 single point in our DFT code, with a search for lower electronic states, 5 runs (115 to 148 atoms): 59 to 220 s each on 16 vCPUs (AMD EPYC, AMD EPYC 9755, Intel Xeon).", "RPBE single point in our DFT code, with a search for lower electronic states, 5 runs (115 to 148 atoms): 42 to 152 s each on 16 vCPUs (AMD EPYC, AMD EPYC 9755, Intel Xeon).", "HSE06-D3(BJ) single point in our DFT code, with a search for lower electronic states, 3 runs (120 to 148 atoms): 22 to 30 s each on one H100.", "ωB97M-V single point in our DFT code, with a search for lower electronic states, 3 runs (120 to 148 atoms): 77 to 78 s each on one H100.", "search for a molecule's low forms with the learned potential OrbMol-v2, 4 runs (2 to 33 atoms): 9 to 153 s each on 8 vCPUs (AMD EPYC, Intel Xeon).", "r²SCAN+rVV10 relaxation of a molecule in our DFT code, with the learned potential OrbMol-v2 choosing the steps, 5 runs (2 to 33 atoms): 13 to 112 s each on 16 vCPUs (AMD EPYC, Intel Xeon).", "r²SCAN+rVV10 single point of a molecule in our DFT code, with a search for lower electronic states, 3 runs (2 to 16 atoms): 37 to 53 s each on 8 vCPUs (AMD EPYC).", "rev-vdW-DF2 single point of a molecule in our DFT code, with a search for lower electronic states, 3 runs (2 to 16 atoms): 21 to 33 s each on 8 vCPUs (AMD EPYC).", "RPBE single point of a molecule in our DFT code, with a search for lower electronic states, 3 runs (2 to 16 atoms): 9 to 18 s each on 8 vCPUs (AMD EPYC).", "HSE06-D3(BJ) single point of a molecule in our DFT code, with a search for lower electronic states (16 atoms): 19 s on one H200.", "ωB97M-V single point of a molecule in our DFT code, with a search for lower electronic states, 2 runs (5 to 16 atoms): 16 to 20 s each on one H200.", "HSE06-D3(BJ) single point of a molecule in our DFT code, with a search for lower electronic states (2 atoms): 17 s on 8 vCPUs (AMD EPYC).", "ωB97M-V single point of a molecule in our DFT code, with a search for lower electronic states (2 atoms): 60 s on 8 vCPUs (AMD EPYC).", "HSE06-D3(BJ) single point in our DFT code, with a search for lower electronic states (115 atoms): 23 s on one H200.", "ωB97M-V single point in our DFT code, with a search for lower electronic states (115 atoms): 60 s on one H200.", "r²SCAN+rVV10 single point of a molecule in our DFT code, with a search for lower electronic states, 2 runs (33 atoms): 201 to 480 s each on 16 vCPUs (Intel Xeon).", "rev-vdW-DF2 single point of a molecule in our DFT code, with a search for lower electronic states (33 atoms): 89 s on 16 vCPUs (Intel Xeon).", "RPBE single point of a molecule in our DFT code, with a search for lower electronic states (33 atoms): 75 s on 16 vCPUs (AMD EPYC 9755).", "HSE06-D3(BJ) single point of a molecule in our DFT code, with a search for lower electronic states (33 atoms): 141 s on 16 vCPUs (AMD EPYC).", "a run of our DFT code that needed more memory (33 atoms): 165 s on 16 vCPUs (Intel Xeon).", "ωB97M-V single point of a molecule in our DFT code, with a search for lower electronic states (33 atoms): 38 s on one H100.", "HSE06-D3(BJ) single point of a molecule in our DFT code, with a search for lower electronic states (5 atoms): 12 s on one H100.", "HSE06-D3(BJ) single point in our DFT code, with a search for lower electronic states (115 atoms): 547 s on 16 vCPUs (AMD EPYC).", "ωB97M-V single point in our DFT code, with a search for lower electronic states (115 atoms): 2,744 s on 16 vCPUs (AMD EPYC)."]}